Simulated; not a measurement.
{"formula": "TlSrYCl6", "space_group": "P-31c", "property": "refractive index and optical absorption", "method": {"name": "r²SCAN with spin–orbit coupling, by independent particles, with the shift that would give HSE06's gap without the coupling, and without excitons, local fields or phonons", "program": "dft", "known_error": "In our tests it missed 15 measured gaps of compounds of Tl, Pb or Bi by 0.4 eV on average, mostly too low, and eight refractive indices were 4% too high."}, "notes": ["Each transition is smeared by 0.1 eV, which limits how well an onset is placed.", "In our tests on five halides of Tl or Pb, HSE06's gap with the coupling was 0.4 to 1.0 eV narrower than the measured one.", "The remaining notes are on the crystal's structure and ground state.", "The gap of a halide in r²SCAN+rVV10 is typically 25 to 35% too narrow, by our tests.", "With spin–orbit coupling a gap in r²SCAN+rVV10 is usually too narrow, so it needn't be nearer the real one than the gap without."], "structure": {"cell": {"a": 7.312, "c": 12.615}, "sites": [["Tl", "2b", 0, 0, 0], ["Sr", "2c", "1/3", "2/3", 0.25], ["Y", "2d", "2/3", "1/3", 0.25], ["Cl", "12i", 0.025, 0.3823, 0.6307]], "relaxed_in": "r²SCAN+rVV10", "starting_structure": "a calculated one from the Alexandria database"}, "values": {"refractive_index_at_long_wavelengths": 1.74, "electronic_permittivity": 3.02, "refractive_index_at_589_nm": 1.77, "refractive_index_at_589_nm_by_polarisation": {"across c": 1.78, "along c": 1.76}, "birefringence_at_long_wavelengths": 0.024, "birefringence_at_589_nm": 0.025, "abbe_number": 31, "onset_of_direct_absorption_at_1_per_μm_eV": 5.1, "onset_above_band_gap_eV": 0.06, "onset_of_direct_absorption_at_10_per_μm_eV": 5.38, "direct_absorption_at_589_nm_per_μm": 0, "efficiency_of_an_ideal_solar_cell_0.5_μm_thick_by_direct_absorption_percent": 0.0}, "ground_state": {"method": "r²SCAN+rVV10", "program": "dft", "energy_above_hull_meV_per_atom": 61, "magnetic_order": "none"}, "notes_on_the_results": {"notes": ["Every transition is moved up by 0.61 eV, which without the coupling would make the least direct gap 5.43 eV, as in HSE06. The coupling narrows r²SCAN's least direct gap by 0.39 eV, to 4.43 eV, which the shift makes 5.04 eV. The band gap is taken as 5.04 eV too, since the change in r²SCAN's would leave the one in HSE06 at 5.09 eV, above that direct gap.", "The polarisations' onsets lie close together: their spread, from where one reaches 1 per μm to where all do, is 0.02 eV.", "Up to 12 eV, the mean ε₂, smoothed by 0.1 eV, has 5 peaks, of which the lowest in energy and the most prominent are 2.1 at 5.6 eV, 4.4 at 7.1 eV, 3.2 at 8.9 eV and 3.2 at 10.1 eV.", "Without the coupling, by the same functional and shift, absorption would reach 1 per μm at 5.49 eV, which is 0.18 eV above its band gap of 5.31 eV; the index at 589 nm would be 1.77; the Abbe number would be 32.3; a film's efficiency would be 0.0%."]}, "run_times": {"this_property": ["r²SCAN single point, 2 runs (18 atoms): 16 s (32 k-points) and 45 s (75 k-points) on 4 vCPUs (Intel Xeon).", "r²SCAN single point with band energies (18 atoms, 32 k-points, bands at 25 k-points): 20 s on 16 vCPUs (Intel Xeon).", "r²SCAN single point with band energies (18 atoms, 32 k-points, bands at 9 k-points): 23 s on 4 vCPUs (Intel Xeon).", "HSE06 single point with band energies (18 atoms, 12 k-points, bands at 3 k-points): 35 s on 16 vCPUs (Intel Xeon).", "r²SCAN+SOC single point with band energies (18 atoms, 32 k-points, with a search for the band edges over many further k-points): 27 s on 16 vCPUs (Intel Xeon).", "r²SCAN+SOC single point with independent-particle optics (18 atoms, 48 k-points, 1,296-point k-mesh for the optics, 394 bands): 7.1 min on 16 vCPUs (AMD EPYC).", "r²SCAN single point with independent-particle optics (18 atoms, 48 k-points, 1,296-point k-mesh for the optics, 197 bands): 2.4 min on 16 vCPUs (Intel Xeon).", "r²SCAN single point with independent-particle optics (18 atoms, 48 k-points, 197 bands, k·p interpolation between the k-points): 3.2 min on 4 vCPUs (Intel Xeon).", "Together these used 3.2 vCPU-hours."]}}